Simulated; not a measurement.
{"formula": "ZrF4", "space_group": "P2_1/c", "property": "point defect", "of": {"defect": "Nb on Zr's site"}, "method": {"name": "HSE06 supercell at one k-point, with the atoms held where r²SCAN left them after a search in PBEsol, and corrected for its size, with a higher spin's energy counted from its closed shell's by a second code", "program": "VASP 6.6.1, with our DFT code for the band gap and the permittivities, our DFT code for the energy of a higher spin against its closed shell, and pydefect 0.10.1 for the correction", "known_error": "Twenty donors' levels were 0.13 eV from measured ones on average, but the eight deeper than 0.1 eV were 0.3 off and the worst 1.2. None of those checks against measurement had a state whose energy was counted from its closed shell's by a second code, as one is here."}, "notes": ["Charges from +1 to −1 were calculated, in a supercell of 80 atoms whose images lie 10.1 Å apart. There, at one mean-value k-point, away from Γ, VASP relaxed ten defect structures with PBEsol, and then, with r²SCAN, the best at each charge that the defect held. A relaxation stops, often at its first step in the second functional, once it is predicted to gain under 4 meV more in the first or 8 meV in the second, and that gain is counted. One that runs out of steps may have up to 50 meV left. The size correction (after Kumagai and Oba) uses a static permittivity of 8.7 to 12.4 by axis.", "Where Nb has a partly filled d or f shell, its levels are less sure, since its structures and spins come from semilocal functionals, and a hybrid too can misplace such a shell.", "The remaining notes are on the crystal's structure and ground state.", "The measured crystal that matches it was made under high pressure, and may be only metastable at normal pressure.", "The gap of a halide in r²SCAN is typically 25 to 35% too narrow, by our tests."], "caution": "Some of these results are doubtful; see the notes after them.", "values": {"host_band_gap_eV": 7.84, "stable_charges": [1, 0, -1], "transition_levels": [{"charges": "+1/0", "above_valence_band_eV": 4.92, "below_conduction_band_eV": 2.92}, {"charges": "0/-1", "above_valence_band_eV": 6.86, "below_conduction_band_eV": 0.98}]}, "structure": {"cell": {"a": 5.589, "b": 5.602, "c": 7.98, "beta": 105.91}, "sites": [["Zr", "4e", 0.2117, 0.1666, 0.1698], ["F", "4e", 0.0053, 0.0399, 0.7086], ["F", "4e", 0.1414, 0.6578, 0.5213], ["F", "4e", 0.3131, 0.2405, 0.4522], ["F", "4e", 0.4827, 0.0423, 0.7348]], "relaxed_in": "r²SCAN", "starting_structure": "a measured one from the Crystallography Open Database"}, "ground_state": {"method": "r²SCAN", "program": "our DFT code", "energy_above_hull_meV_per_atom": 0, "magnetic_order": "none"}, "notes_on_the_results": {"notes": ["VASP then ran HSE06 on three of the defect's structures and on the perfect cell, with the atoms held. Those are the states that were stable in r²SCAN or might become so, with any other spin that lay lowest in PBEsol but that neither of the two could hold, and the hybrid hasn't tested any other charge. The valence-band top is the perfect cell's highest level, moved by r²SCAN's step from its k-point to the true top, and the gap of 7.8 eV is HSE06's by our DFT code.", "As the Fermi level rises through the gap, the defect's charge goes from +1 to 0, then −1. (+1/0) lies 4.92 eV above the valence-band top and 2.92 eV below the conduction-band bottom. (0/−1) lies 6.86 eV above the valence-band top and 0.98 eV below the conduction-band bottom.", "At a charge of +1, it has 8 F at 1.94 to 2.12 Å, where Zr had 8 F at 2.04 to 2.21 Å. At a charge of 0, with one unpaired electron and 94% of the atoms' spin on one Nb, it has 8 F at 2.05 to 2.15 Å, where Zr had 8 F at 2.04 to 2.21 Å. At a charge of −1, with two unpaired electrons and 83% of the atoms' spin on one Nb, it has 7 F at 2.12 to 2.26 Å, where Zr had 8 F at 2.04 to 2.21 Å (of which 1 F is now 2.61 Å away).", "Where a closed shell's last filled and first empty orbitals lay close in energy and were at least partly localised, our DFT code relaxed it in r²SCAN both without spin and as a triplet. For the charge of −1, where they lay 0.27 eV apart, the triplet was then relaxed in VASP too, and there it lies 0.64 eV lower than the closed shell, and so takes its place. Our DFT code then ran HSE06 on both spins, each held at its own structure in r²SCAN. The higher spin's energy is VASP's for the closed shell plus our DFT code's difference, and its atoms' spins are our DFT code's, by Hirshfeld's partition. In HSE06 the triplet at −1 is 0.78 eV lower than the closed shell, and takes its place. No state with opposed spins and no net moment was sought.", "Each charge's spin was chosen at a k-point that splits degenerate levels, and in PBEsol unless another came close there or a triplet was run as above, so a higher one may be the true one. Only the nearest neighbours are listed, so longer bonds may be left out.", "In the study in r²SCAN, the last electron at a charge of −1 is bound hardly more deeply, if at all, than one that traps itself in the perfect crystal, which gains 0.88 eV with its self-interaction avoided. So it may belong or pass to the host, and that charge may not be stable. HSE06 often makes so wide a gap too narrow, by a few tenths of an eV or, in the widest, by over 2 eV, so levels may lie further from one edge or both than is given, and one just inside the true gap may be missed."]}, "run_times": {"this_property": ["Our DFT code, r²SCAN single point (20 atoms, 40 k-points): 8 s on 4 vCPUs (AMD EPYC).", "Our DFT code, HSE06 single point with band energies (20 atoms, 24 k-points, bands at 4 k-points): 82 s on 16 vCPUs (AMD EPYC).", "Our DFT code, r²SCAN single point with band energies (20 atoms, 90 k-points, bands at 4 k-points): 16 s on 4 vCPUs (AMD EPYC).", "Our DFT code, r²SCAN DFPT Γ-point phonons, permittivity and Born charges with their ground state (20 atoms, 40 k-points, further k-points of its own for the field's response): 41 s on 16 vCPUs (AMD EPYC).", "pydefect, finite-size charge corrections, 15 runs: 2 to 3 s each on 4 vCPUs (AMD EPYC), summing to 38 s.", "Our DFT code, r²SCAN relaxation of a supercell's atoms, to compare its spins, 2 runs (80 atoms, 1 k-point): 3.8 min (3 steps) and 25 min (spin-polarised, 9 steps) on 4 vCPUs (Intel Xeon).", "Our DFT code, HSE06 single point of a supercell, to compare its spins, 2 runs (80 atoms, 1 k-point): 3.1 min and 6.7 min (spin-polarised) on 4 vCPUs (Intel Xeon).", "Its runs, timed or not, include those on the perfect crystal, and the semilocal search for the defect's structures."]}}